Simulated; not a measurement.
{"formula": "RaSrLuBiO6", "space_group": "Pc", "property": "relaxed structure and formation energy", "method": {"name": "r²SCAN", "program": "dft", "known_error": "On oxides and halides in our tests, it missed measured formation enthalpies by 0.07 eV per atom and volumes by 1% on average."}, "notes": ["A learned potential took the relaxation's first steps, and DFT finished it. No distortion of lower symmetry was looked for, except any that an order of spins or orbitals brings, so the crystal may be unstable against one.", "The values with spin–orbit coupling rest on a further run, with no atom moved. All the others leave it out. In our tests on four compounds of Pb, formation energies lay 0.12 eV per atom below measured enthalpies on average without the coupling, and 0.03 below with it.", "The hull is built from a list of measured and predicted phases of these elements, in the same method. Most of those were relaxed by a learned potential and then loosely by DFT, which in a few left the potential's cell as it was.", "Without spin–orbit coupling, which lowers free atoms of Tl, Pb, Bi and Po, the cohesive energy is too high.", "A label such as O1 counts that element's sites, in the structure's order.", "Our list of phases has no other structure of this formula, so none was compared.", "Nearly all the compounds of Ra from which the hull is built are copies of like elements' compounds, so a missing competing phase is likelier than usual.", "Radium has no stable isotope, so this crystal is radioactive.", "The gap in r²SCAN is typically 20 to 30% too narrow, by our tests."], "structure": {"cell": {"a": 6.003, "b": 6.028, "c": 10.375, "beta": 125.25}, "sites": [["Ra", "2a", 0, 0.2448, 0], ["Sr", "2a", 0.4883, 0.2829, 0.4999], ["Lu", "2a", 0.7488, 0.2457, 0.2504], ["Bi", "2a", 0.2481, 0.2474, 0.749], ["O", "2a", 0.0211, 0.4878, 0.7752], ["O", "2a", 0.0749, 0.0263, 0.2873], ["O", "2a", 0.4583, 0.4954, 0.2225], ["O", "2a", 0.4855, 0.0353, 0.7114], ["O", "2a", 0.535, 0.2707, 0.9949], ["O", "2a", 0.9274, 0.2447, 0.5054]], "relaxed_in": "r²SCAN", "before_relaxation": {"source": "a guess, made by putting other elements into another crystal's structure, with its cell estimated from like compounds, by learned potentials and a fit to DFT's volumes", "space_group": "Pc", "cell": {"a": 6.008, "b": 6.031, "c": 10.399, "beta": 125.2}, "sites": [["Ra", "2a", 0, 0.2377, 0], ["Sr", "2a", 0.489, 0.2862, 0.4991], ["Lu", "2a", 0.7475, 0.2454, 0.2503], ["Bi", "2a", 0.2467, 0.248, 0.7493], ["O", "2a", 0.0106, 0.4774, 0.7789], ["O", "2a", 0.0803, 0.0318, 0.2902], ["O", "2a", 0.4435, 0.4819, 0.2211], ["O", "2a", 0.4892, 0.0411, 0.7096], ["O", "2a", 0.5445, 0.2728, 0.996], ["O", "2a", 0.9242, 0.2409, 0.5045]]}}, "values": {"formation_energy_eV_per_atom": -2.619, "energy_above_hull_meV_per_atom": 26, "cohesive_energy_eV_per_atom": 5.31, "band_gap_eV": 2.19, "gap_is_direct": false, "least_direct_gap_eV": 2.34, "density_g_per_cm3": 8.6, "volume_Å3_per_atom": 15.33, "magnetic_order": "none", "formation_energy_with_spin_orbit_eV_per_atom": -2.57, "band_gap_with_spin_orbit_eV": 2.12, "least_direct_gap_with_spin_orbit_eV": 2.28, "dimensions_of_bonding": 3, "is_polar": true, "nearest_neighbours_Å": {"Bi–O": 2.1, "Lu–O": 2.18, "Sr–O": 2.61, "Ra–O": 2.77}, "neighbours": {"Ra": "12 O at 2.77 to 3.25 Å [distorted RaO₁₂ cuboctahedron]", "Sr": "10 O at 2.61 to 3.41 Å [2 more O at 3.55 to 3.56 Å]", "Lu": "6 O at 2.18 to 2.21 Å [LuO₆ octahedron, angles 84 to 95°]", "Bi": "6 O (1 at 2.10, 4 at 2.11 and 1 at 2.12 Å) [BiO₆ octahedron, angles 84 to 96°]", "O1 and O3": "1 Bi at 2.11 Å, 1 Lu at 2.19 to 2.20 Å, 2 Sr at 2.76 to 3.06 Å and 2 Ra (1 at 2.80 to 2.82 and 1 at 3.22 to 3.24 Å)", "O2, O4 and O6": "1 Bi at 2.11 to 2.12 Å, 1 Lu at 2.19 to 2.21 Å, 1 Sr at 2.61 to 2.66 Å and 2 Ra at 2.96 to 3.11 Å", "O5": "1 Bi at 2.10 Å, 1 Lu at 2.18 Å, 2 Sr at 2.71 and 3.35 Å and 2 Ra at 2.77 and 3.25 Å"}, "shortest_distances_of_other_pairs_Å": {"Sr–Bi": 3.54, "Sr–Lu": 3.55, "Ra–Lu": 3.64, "Ra–Bi": 3.64}, "lowest_mixture_of_other_formulas": [{"formula": "Sr2LuBiO6", "space_group": "P2_1/c", "share_of_atoms": 0.5, "formation_energy_eV_per_atom": -2.675, "structure_is_from": "the Materials Project"}, {"formula": "Ra2LuBiO6", "space_group": "Fm-3m", "share_of_atoms": 0.5, "formation_energy_eV_per_atom": -2.615, "structure_is_by_analogy": true}], "energy_above_that_mixture_meV_per_atom": 26}, "notes_on_the_results": {"notes": ["Through its 12 O, Ra shares faces with 5 Sr, 4 Lu and 4 Bi, an edge with 1 Sr, and corners with 12 Ra. Through its 10 O, Sr shares faces with 5 Ra, 2 Lu and 2 Bi, edges with 1 Ra, 2 Lu and 2 Bi, and corners with 8 Sr. Through its 6 O, Lu shares faces with 4 Ra and 2 Sr, edges with 2 Sr, and corners with 6 Bi. Through its 6 O, Bi shares faces with 4 Ra and 2 Sr, edges with 2 Sr, and corners with 6 Lu.", "The formation energy is relative to bcc Ra, fcc Sr (ferromagnetic in r²SCAN, unlike the real metal; the moments lower that metal by about 8 meV per Sr atom), hcp Lu (ferromagnetic in r²SCAN, unlike the real metal; the moments lower that metal by about 25 meV per Lu atom), rhombohedral Bi and O₂ molecules.", "The relaxed crystal is itself among the listed phases, one built by analogy with a form of BaSrLuBiO₆.", "No moments survive from a start with parallel spins.", "The band gap is indirect, from the zone-boundary point k = (0.5, 0, 0) to Γ. The least direct gap lies at Γ. Here k is in the reciprocal axes of the conventional cell."]}, "run_times": {"relaxation_and_ground_state": ["The learned potential PET-MAD, first guess at the structure, which DFT may not use (20 atoms): 11 s on 4 vCPUs (Intel Xeon).", "r²SCAN single point, 2 runs (20 atoms): 36 s (24 k-points) and 2.8 min (36 k-points, spin-polarised) on 4 vCPUs (Intel Xeon).", "r²SCAN single point (20 atoms, 120 k-points): 49 s on 16 vCPUs (Intel Xeon).", "r²SCAN relaxation (20 atoms, 36 k-points, 8 steps): 2.3 min on 16 vCPUs (Intel Xeon).", "r²SCAN single point with band energies (20 atoms, 36 k-points, bands at 96 k-points): 58 s on 16 vCPUs (Intel Xeon).", "r²SCAN single point with band energies, 2 runs (20 atoms, 36 k-points): 56 s (bands at 10 k-points) and 86 s (bands at 20 k-points) on 4 vCPUs (Intel Xeon).", "r²SCAN+SOC single point with band energies (20 atoms, 24 k-points, bands at 13 k-points): 1.7 min on 16 vCPUs (Intel Xeon).", "Together these used 1.9 vCPU-hours."]}}